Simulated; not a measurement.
{"series": "The ions of La(NMe2)₃₋ₙ(OH)ₙ, in the gas", "what_changes": "the number of NMe2 ligands that OH replaces, n", "about": "These values are gathered from the members' own records, and the series may have further members that aren't given here. A pair of members is compared in the methods that have both. The methods disagree on it if two put it in opposite orders, each by more than any stated margin, and it's otherwise too close to tell if one is within that margin. Signs are counted likewise. A percentage is null where the mean size is within the margin. Agreement between methods doesn't show that they're right.", "quantities": [{"quantity": "the vertical ionisation energy, in eV", "methods_and_checks": ["Single points in PySCF, in a triple-zeta basis with diffuse functions (quadruple zeta for CCSD(T)), on ωB97X-D3(BJ) structures, with a shared spin–orbit shift and, unless the value is vertical, zero-point energy. A member may never have been made. The check that follows covers only the members that are marked as within it. On 24 measured vertical ionisation energies of transition metals' compounds (d⁰ and d¹⁰ halides and oxides, metallocenes and two carbonyls), ωB97M-V is off by a mean of 0.22 eV (2.3%), which passes the limit of 5% that was set beforehand, as do its trends."], "members": [{"member": "La(NMe2)3", "ωB97M-V": 7.2, "PBE0-D3(BJ)": 6.58, "r²SCAN-D4": 6.25, "B2GP-PLYP-D3(BJ)": 7.15}, {"member": "La(NMe2)2(OH)", "ωB97M-V": 7.3, "PBE0-D3(BJ)": 6.88, "r²SCAN-D4": 6.62, "B2GP-PLYP-D3(BJ)": 7.29, "CCSD(T)": 7.34}, {"member": "La(OH)3", "ωB97M-V": 10.34, "PBE0-D3(BJ)": 9.66, "r²SCAN-D4": 9.24, "B2GP-PLYP-D3(BJ)": 10.1, "CCSD(T)": 10.41}], "agreement": {"margin": 0.05, "all methods": {"on_each_member's_sign": {"agree": 3, "disagree": 0}, "on_each_pair's_order": {"agree": 3, "disagree": 0}}, "PBE0-D3(BJ) against ωB97M-V": {"on_each_member's_sign": {"agree": 3, "disagree": 0}, "on_each_pair's_order": {"agree": 3, "disagree": 0}, "mean_difference": -0.573, "mean_absolute_difference_as_percent_of_the_mean_size": 6.9, "mean_absolute_difference_in_changes_between_members_as_percent_of_their_mean_size": 8.3}, "r²SCAN-D4 against ωB97M-V": {"on_each_member's_sign": {"agree": 3, "disagree": 0}, "on_each_pair's_order": {"agree": 3, "disagree": 0}, "mean_difference": -0.91, "mean_absolute_difference_as_percent_of_the_mean_size": 11.0, "mean_absolute_difference_in_changes_between_members_as_percent_of_their_mean_size": 13.4}, "B2GP-PLYP-D3(BJ) against ωB97M-V": {"on_each_member's_sign": {"agree": 3, "disagree": 0}, "on_each_pair's_order": {"agree": 3, "disagree": 0}, "mean_difference": -0.1, "mean_absolute_difference_as_percent_of_the_mean_size": 1.2, "mean_absolute_difference_in_changes_between_members_as_percent_of_their_mean_size": 7.3}, "CCSD(T) against ωB97M-V": {"on_each_member's_sign": {"agree": 2, "disagree": 0}, "on_each_pair's_order": {"agree": 1, "disagree": 0}, "mean_difference": 0.055, "mean_absolute_difference_as_percent_of_the_mean_size": 0.6, "mean_absolute_difference_in_changes_between_members_as_percent_of_their_mean_size": 1.0}}}, {"quantity": "the adiabatic ionisation energy, in eV", "methods_and_checks": ["Single points in PySCF, in a triple-zeta basis with diffuse functions (quadruple zeta for CCSD(T)), on ωB97X-D3(BJ) structures, with a shared spin–orbit shift and, unless the value is vertical, zero-point energy. A member may never have been made. Each ion has the lowest form that any start reached. Other isomers weren't searched for, and may lie lower. The check that follows covers only the members that are marked as within it. On 23 measured adiabatic ionisation energies of transition metals' compounds (small oxides, carbonyls, Cp compounds and three monofluorides), ωB97M-V is off by a mean of 0.22 eV (2.9%), which passes the limit of 5% that was set beforehand, as do its trends."], "members": [{"member": "La(NMe2)3", "ωB97M-V": 6.52, "PBE0-D3(BJ)": 6.37, "r²SCAN-D4": 6.24, "B2GP-PLYP-D3(BJ)": 6.5}, {"member": "La(NMe2)2(OH)", "ωB97M-V": 6.56, "PBE0-D3(BJ)": 6.4, "r²SCAN-D4": 6.25, "B2GP-PLYP-D3(BJ)": 6.54, "CCSD(T)": 6.61}, {"member": "La(OH)3", "ωB97M-V": 9.18, "PBE0-D3(BJ)": 8.95, "r²SCAN-D4": 8.77, "B2GP-PLYP-D3(BJ)": 9.25, "CCSD(T)": 9.34}], "agreement": {"margin": 0.05, "all methods": {"on_each_member's_sign": {"agree": 3, "disagree": 0}, "on_each_pair's_order": {"agree": 2, "disagree": 0, "too_close_to_tell": 1}}, "PBE0-D3(BJ) against ωB97M-V": {"on_each_member's_sign": {"agree": 3, "disagree": 0}, "on_each_pair's_order": {"agree": 2, "disagree": 0, "too_close_to_tell": 1}, "mean_difference": -0.18, "mean_absolute_difference_as_percent_of_the_mean_size": 2.4, "mean_absolute_difference_in_changes_between_members_as_percent_of_their_mean_size": 3.0}, "r²SCAN-D4 against ωB97M-V": {"on_each_member's_sign": {"agree": 3, "disagree": 0}, "on_each_pair's_order": {"agree": 2, "disagree": 0, "too_close_to_tell": 1}, "mean_difference": -0.333, "mean_absolute_difference_as_percent_of_the_mean_size": 4.5, "mean_absolute_difference_in_changes_between_members_as_percent_of_their_mean_size": 4.9}, "B2GP-PLYP-D3(BJ) against ωB97M-V": {"on_each_member's_sign": {"agree": 3, "disagree": 0}, "on_each_pair's_order": {"agree": 2, "disagree": 0, "too_close_to_tell": 1}, "mean_difference": 0.01, "mean_absolute_difference_as_percent_of_the_mean_size": 0.5, "mean_absolute_difference_in_changes_between_members_as_percent_of_their_mean_size": 3.4}, "CCSD(T) against ωB97M-V": {"on_each_member's_sign": {"agree": 2, "disagree": 0}, "on_each_pair's_order": {"agree": 1, "disagree": 0}, "mean_difference": 0.105, "mean_absolute_difference_as_percent_of_the_mean_size": 1.3, "mean_absolute_difference_in_changes_between_members_as_percent_of_their_mean_size": 4.2}}}, {"quantity": "the adiabatic electron affinity, in eV", "methods_and_checks": ["Single points in PySCF, in a triple-zeta basis with diffuse functions (quadruple zeta for CCSD(T)), on ωB97X-D3(BJ) structures, with a shared spin–orbit shift and, unless the value is vertical, zero-point energy. A member may never have been made. Each ion has the lowest form that any start reached. Other isomers weren't searched for, and may lie lower. The check that follows covers only the members that are marked as within it. On 36 measured adiabatic electron affinities of transition metals' compounds (mostly oxides and carbonyls, with only two halides), ωB97M-V is off by a mean of 0.20 eV (9.8%), which passes the limit of 12% that was set beforehand, as do its trends."], "members": [{"member": "La(NMe2)3", "ωB97M-V": 0.26, "PBE0-D3(BJ)": 0.42, "r²SCAN-D4": 0.45, "B2GP-PLYP-D3(BJ)": 0.37}, {"member": "La(NMe2)2(OH)", "ωB97M-V": 0.25, "PBE0-D3(BJ)": 0.41, "r²SCAN-D4": 0.44, "B2GP-PLYP-D3(BJ)": 0.37, "CCSD(T)": 0.42}, {"member": "La(OH)3", "ωB97M-V": 0.17, "PBE0-D3(BJ)": 0.33, "r²SCAN-D4": 0.33, "B2GP-PLYP-D3(BJ)": 0.3, "CCSD(T)": 0.34}], "agreement": {"margin": 0.05, "all methods": {"on_each_member's_sign": {"agree": 3, "disagree": 0}, "on_each_pair's_order": {"agree": 2, "disagree": 0, "too_close_to_tell": 1}}, "PBE0-D3(BJ) against ωB97M-V": {"on_each_member's_sign": {"agree": 3, "disagree": 0}, "on_each_pair's_order": {"agree": 2, "disagree": 0, "too_close_to_tell": 1}, "mean_difference": 0.16, "mean_absolute_difference_as_percent_of_the_mean_size": 70.6, "mean_absolute_difference_in_changes_between_members_as_percent_of_their_mean_size": 0.0}, "r²SCAN-D4 against ωB97M-V": {"on_each_member's_sign": {"agree": 3, "disagree": 0}, "on_each_pair's_order": {"agree": 2, "disagree": 0, "too_close_to_tell": 1}, "mean_difference": 0.18, "mean_absolute_difference_as_percent_of_the_mean_size": 79.4, "mean_absolute_difference_in_changes_between_members_as_percent_of_their_mean_size": 33.3}, "B2GP-PLYP-D3(BJ) against ωB97M-V": {"on_each_member's_sign": {"agree": 3, "disagree": 0}, "on_each_pair's_order": {"agree": 2, "disagree": 0, "too_close_to_tell": 1}, "mean_difference": 0.12, "mean_absolute_difference_as_percent_of_the_mean_size": 52.9, "mean_absolute_difference_in_changes_between_members_as_percent_of_their_mean_size": 22.2}, "CCSD(T) against ωB97M-V": {"on_each_member's_sign": {"agree": 2, "disagree": 0}, "on_each_pair's_order": {"agree": 1, "disagree": 0}, "mean_difference": 0.17, "mean_absolute_difference_as_percent_of_the_mean_size": 81.0, "mean_absolute_difference_in_changes_between_members_as_percent_of_their_mean_size": 0.0}}}, {"quantity": "the peak of the total cross section for ionisation by electrons, in Å²", "methods_and_checks": ["The binary-encounter-Bethe (BEB) model, on PySCF's Hartree–Fock orbitals with its threshold moved to DFT's ionisation energy, or on G₀W₀'s levels from ωB97X-D3(BJ). Both have core potentials beyond Ne. On 1 measured peak cross section of a transition metal's compound, BEB on Hartree–Fock's levels is off by 0.30 Å² (2.0%), but that is too few to judge."], "members": [{"member": "La(NMe2)3", "BEB on Hartree–Fock's levels": 29.4, "BEB on G₀W₀'s levels": 33.8}, {"member": "La(NMe2)2(OH)", "BEB on Hartree–Fock's levels": 23.2, "BEB on G₀W₀'s levels": 26.6}, {"member": "La(OH)3", "BEB on Hartree–Fock's levels": 10.6, "BEB on G₀W₀'s levels": 12.4}], "agreement": {"BEB on G₀W₀'s levels against BEB on Hartree–Fock's levels": {"on_each_member's_sign": {"agree": 3, "disagree": 0}, "on_each_pair's_order": {"agree": 3, "disagree": 0}, "mean_difference": 3.2, "mean_absolute_difference_as_percent_of_the_mean_size": 15.2, "mean_absolute_difference_in_changes_between_members_as_percent_of_their_mean_size": 13.8}}}, {"quantity": "the mean static electronic polarisability, in Å³", "methods_and_checks": ["ωB97M-V without its VV10 term, in PySCF, with all electrons in x2c-TZVPPall and diffuse functions. The polarisability is the electronic part alone, from the dipole in small static fields. The check that follows covers only the members that are marked as within it. On 16 measured polarisabilities (of hydrides, halides, three metallocenes and OsO4), ωB97M-V is off by a mean of 0.31 Å³ (3.6%), which passes the limit of 6% that was set beforehand, as do its trends."], "members": [{"member": "La(NMe2)3", "ωB97M-V": 23.8}, {"member": "La(NMe2)2(OH)", "ωB97M-V": 18.6}, {"member": "La(OH)3", "ωB97M-V": 8.17}]}]}